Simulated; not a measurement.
{"formula": "U3Sb4", "space_group": "I-43d", "property": "phonon spectrum", "method": {"name": "harmonic phonons by finite displacements in r²SCAN+rVV10", "program": "Our DFT code for the forces and phonopy 4.13 for the interpolation, with our own scripts for the force constants and sums", "known_error": "In our tests of r²SCAN, 11 of 136 crystals with a measured structure had an imaginary mode, and in 7 crystals whose lowest mode was at 20i to 73i cm⁻¹, VASP's lay within 9 cm⁻¹ of it."}, "notes": ["The force constants are from frozen waves at 4 distinct wavevectors, on a superlattice that is at least 15 Å across.", "Its magnetic state has less symmetry than its space group, as has any distortion that comes with it, which can split modes, and where it makes two kinds of one named point, the softer is listed.", "The electrons are smeared by 0.15 eV, which weakens any anomaly that comes from the Fermi surface.", "The zone's boundary is listed only where a wave doubles the cell.", "The forces are those of its calculated ferrimagnetic order at 0 K.", "The k-points can move a metal's low modes far: in our tests a denser mesh raised one by half in one metal, and made a large imaginary one real in another.", "The dispersion's lines are in the reciprocal axes of the conventional cell, and run from Γ up to the wave that doubles the primitive cell. A point with * is interpolated, which is least sure for the lowest branches, and can make a real mode imaginary. The moments make some equivalent directions unlike. Each line is only one of those, and its indices don't say which.", "A negative frequency is an imaginary one.", "The vibrations are calculated without spin–orbit coupling, which can shift them with such heavy atoms.", "The remaining notes are on the crystal's structure and ground state.", "A partly filled 5f shell has several states in r²SCAN, and a calculation can end in one that is up to 0.1 eV per atom above the lowest, with another gap and another ranking of the magnetic orders. In our tests, r²SCAN's volumes for metals with moments on uranium ran from 4% too small to 7% too large.", "DFT can miss strong correlation in the 5f bands of uranium, so the real states at the Fermi level may be quite different.", "r²SCAN+rVV10 can give a metal moments that are too large, or that the real one lacks, and can choose the wrong order."], "caution": "Some of these results are doubtful; see the notes after them.", "values": {"has_imaginary_modes": true, "most_imaginary_frequency_cm-1": -48, "most_imaginary_at": "Γ", "highest_frequency_cm-1": 152, "optical_frequencies_at_gamma_cm-1": [-48, 58, 58, 60, 65, 69, 69, 70, 71, 71, 74, 75, 81, 85, 89, 89, 98, 109, 112, 112, 112, 112, 116, 120, 123, 129, 129, 132, 132, 134, 137, 137, 142, 142, 143, 148, 148, 148, 148], "frequencies_at_zone_boundary_cm-1": {"N": [-11, 42, 43, 47, 47, 55, 59, 63, 65, 66, 68, 70, 71, 74, 80, 81, 84, 86, 89, 108, 109, 109, 114, 115, 117, 117, 120, 123, 126, 128, 130, 131, 132, 133, 138, 139, 143, 143, 145, 146, 148, 150], "H": [53, 53, 53, 53, 55, 55, 56, 56, 58, 58, 61, 61, 82, 82, 84, 84, 85, 85, 110, 110, 113, 113, 115, 115, 121, 121, 126, 126, 128, 128, 129, 129, 131, 131, 140, 140, 141, 141, 144, 144, 150, 150]}, "dispersion_cm-1": {"(ζ, 0, 0)": {"ζ = 0": [-48, 0, 0, 0, 58, 58, 60, 65, 69, 69, 70, 71, 71, 74, 75, 81, 85, 89, 89, 98, 109, 112, 112, 112, 112, 116, 120, 123, 129, 129, 133, 133, 134, 137, 137, 142, 142, 143, 148, 148, 148, 148], "ζ = 1/2*": [29, 29, 35, 53, 54, 54, 55, 63, 63, 64, 64, 72, 72, 75, 81, 86, 87, 88, 88, 101, 108, 108, 111, 117, 117, 121, 123, 124, 124, 125, 126, 130, 133, 138, 139, 139, 141, 144, 144, 147, 147, 149], "ζ = 1": [53, 53, 53, 53, 55, 55, 56, 56, 58, 58, 61, 61, 82, 82, 84, 84, 85, 85, 110, 110, 113, 113, 115, 115, 121, 121, 126, 126, 128, 128, 129, 129, 131, 131, 140, 140, 141, 141, 144, 144, 150, 150]}, "(ζ, ζ, 0)": {"ζ = 0": [-48, 0, 0, 0, 58, 58, 60, 65, 69, 69, 70, 71, 71, 74, 75, 81, 85, 89, 89, 98, 109, 112, 112, 112, 112, 116, 120, 123, 129, 129, 133, 133, 134, 137, 137, 142, 142, 143, 148, 148, 148, 148], "ζ = 1/4*": [-28, 23, 27, 42, 52, 56, 56, 62, 66, 68, 71, 72, 74, 74, 76, 81, 84, 88, 91, 102, 109, 111, 113, 114, 115, 118, 120, 122, 124, 126, 129, 133, 134, 137, 139, 141, 141, 143, 145, 147, 148, 151], "ζ = 1/2": [-11, 42, 43, 47, 47, 55, 59, 63, 65, 66, 68, 70, 71, 74, 80, 81, 84, 86, 89, 108, 109, 109, 114, 115, 117, 117, 120, 123, 126, 128, 130, 131, 132, 133, 138, 139, 143, 143, 145, 146, 148, 150]}, "(ζ, ζ, ζ)": {"ζ = 0": [-48, 0, 0, 0, 58, 58, 60, 65, 69, 69, 70, 71, 71, 74, 75, 81, 85, 89, 89, 98, 109, 112, 112, 112, 112, 116, 120, 123, 129, 129, 133, 133, 134, 137, 137, 142, 142, 143, 148, 148, 148, 148], "ζ = 1/2*": [43, 43, 45, 45, 53, 53, 62, 62, 63, 63, 68, 68, 69, 69, 84, 84, 88, 88, 104, 104, 111, 111, 111, 111, 114, 114, 121, 121, 123, 123, 132, 132, 136, 136, 139, 139, 140, 140, 146, 146, 147, 147], "ζ = 1": [53, 53, 53, 53, 55, 55, 56, 56, 58, 58, 61, 61, 82, 82, 84, 84, 85, 85, 110, 110, 113, 113, 115, 115, 121, 121, 126, 126, 128, 128, 129, 129, 131, 131, 140, 140, 141, 141, 144, 144, 150, 150]}}, "density_of_states": {"bin_width_cm-1": 10, "percent_of_modes": [0, 0, 1, 2, 5, 9, 9, 9, 8, 2, 5, 13, 10, 12, 14, 1], "percent_imaginary": 0.5}, "mean_frequency_cm-1": null, "zero_point_energy_meV_per_atom": null, "vibrational_entropy_J_per_K_mol_atoms": null, "isochoric_heat_capacity_J_per_K_mol_atoms": null}, "structure": {"cell": {"a": 9.207}, "sites": [["U", "12a", 0.375, 0, 0.25], ["Sb", "16c", 0.079, 0.079, 0.079]], "relaxed_in": "r²SCAN+rVV10", "starting_structure": "a measured one from the Crystallography Open Database"}, "ground_state": {"method": "r²SCAN+rVV10", "program": "our DFT code", "energy_above_hull_meV_per_atom": 29, "magnetic_order": "ferrimagnetic"}, "notes_on_the_results": {"notes": ["The imaginary modes weren't calculated again with more k-points, although too few can make one where the bands are steep.", "There are imaginary modes at 2 of the 4 wavevectors that were calculated. The lowest calculated mode is 48i cm⁻¹ at Γ. It has 78% of its kinetic energy on Sb and 22% on U. Sb moves furthest. So in r²SCAN the crystal would distort at 0 K, but that functional can invent such a mode in a magnetic metal. In our test it gave a stable ferromagnet (hcp Co) a mode of about 250i cm⁻¹ in two codes, where PBEsol has a real one at 266 cm⁻¹.", "The sums over the modes don't count as values, since they need every mode to be real. With every imaginary mode, which is 0.5% of all, taken as a real one of the same size, the sums over the zone give a mean frequency of 100 cm⁻¹, a zero-point energy of 18.5 meV per atom, and at 298 K an entropy of 45.6 and a heat capacity of 24.4 J/(K·mol of atoms).", "The remaining notes are on the crystal's structure and ground state.", "The ground state's moments on uranium are the spins alone, without the orbital moments that spin–orbit coupling brings. The real moments on uranium, and their order, may be quite different, and in many such metals they vanish.", "In its magnetic order, a distortion strains the crystal by up to 0.3% and shifts atoms by up to 0.03 Å, which is averaged out in the structure that is given."]}, "run_times": {"this_property": ["Our DFT code, r²SCAN+rVV10 single point, 47 runs (spin-polarised): from 7.7 min (14 atoms, 6×6×6 k-mesh) to 2.7 h (28 atoms, 108 k-points) on 16 vCPUs, summing to 65 h.", "Our DFT code, r²SCAN+rVV10 single point, 4 runs (spin-polarised): from 34 min (14 atoms, 6×6×6 k-mesh) to 84 min (28 atoms, 108 k-points) on 32 vCPUs, summing to 4.1 h.", "Our DFT code, r²SCAN+rVV10 single point, with its SCF unconverged, 2 runs (28 atoms, 108 k-points, spin-polarised): 2.1 to 2.2 h each on 16 vCPUs (Intel Xeon).", "phonopy, phonon spectrum and thermal properties from given force constants (14 atoms): 1 s on 4 vCPUs (AMD EPYC).", "phonopy, phonon density of states from given force constants (14 atoms): 2 s on 4 vCPUs (AMD EPYC).", "phonopy, phonon dispersion from given force constants (14 atoms): 1 s on 4 vCPUs (AMD EPYC).", "Together these used 1238 vCPU-hours."]}}